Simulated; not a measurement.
{"title": "Selective deposition: binding and first reactions of PhSH [benzenethiol] on amorphous SiO₂ with 4.1 OH per nm²", "notation": "A star marks what is bound to the surface.", "series": [{"series": "Selective deposition: PhSH [benzenethiol] on each surface", "what_changes": "the surface"}, {"series": "Selective deposition: each inhibitor on amorphous SiO₂ with 4.1 OH per nm²", "what_changes": "the inhibitor"}], "method": {"slab": "The slab was cut from a glass that the learned potential PET-MAD-S 1.6 quenched from the melt, and that r²SCAN+rVV10 relaxed to zero stress. Its lower part is held, and the cut bonds there are capped with H or OH. That potential chose which silanols to condense, and annealed the top, and r²SCAN+rVV10 then chose among several forms. For this record DFT relaxed all but the 34 held atoms of the slab's 101 (Si₂₉H₁₂O₆₀), in a periodic cell of 12.05 by 12.04 Å at 91° (1.45 nm²) that is 30 Å high.", "dft": "Plane-wave PAW DFT, with a cutoff of 540 eV (around which the plane waves fade out), the Γ point alone, Gaussian smearing of 0.01 eV and a dipole correction. Each gas is one molecule in a box, at the same cutoff. Structures were converged on r²SCAN+rVV10's own forces, to 0.03 eV/Å unless a doubt says otherwise, by our optimiser, in which a learned potential only chooses the next point. Each energy is then a single point with a search for lower electronic states, magnetic ones included. The values in HSE06-D3(BJ), optB88-vdW, rev-vdW-DF2 and ωB97M-V are such single points on r²SCAN+rVV10's structures, and not those methods' own minima or saddles.", "search_for_poses": "Poses of the whole molecule were proposed by the learned potential PET-MAD-S 1.6.0 and another learned potential, from 240 starts and by brief heating. DFT relaxed 7 of the lowest. The bound state is the lowest that stayed whole, of those and of the reactions' own starts, and a lower one may exist.", "search_for_reactions": "The sorts of reaction were chosen by rule, from the molecule's groups and the face's sites. Each was searched with the potential PET-MAD (PET-MAD-S 1.6, learned from r²SCAN without spin), with D3(BJ) added, from many docked starts at a few sites of each kind and from the lowest poses, by climbing from half-made bonds and by driving them. A second search with a learned potential proposed further paths. DFT followed the likeliest paths of the likeliest sorts, going by their tops and by how firmly their products are held. A product is its own path's, and a lower one may lie at another site. A saddle has a negative curvature in DFT, and was followed down on both sides. No barrier was searched for between the gas, the bound state and a path's own start. A lower path, or another reaction altogether, may exist.", "warnings": "The optimiser's points go through the program's interface for dynamics, which can warn of a trajectory's energy whenever the search jumps to an unrelated structure. A real change of electronic state at a given structure shows against its single point, and is then listed as a doubt.", "states": "All of these are r²SCAN+rVV10's, unless a key names another method. An atom's number is its place in the cell, and a bonded neighbour is any atom within about 1.3 times the sum of the covalent radii, which at a saddle can be a mere contact. Energies count from the surface before the step, with any arriving gas far away. An imaginary wavenumber is from DFT's curvature along a direction that the optimiser's model gave, so its size is a lower limit. A slab's gap and edges are those of the whole thin slab at its k-points, surface states and underside included, so they aren't the material's own. Where a molecule has no bound empty level, its LUMO is a state of its box. The dipole is the whole cell's, and is positive where its positive end is on top. Lists of vibrations hold the other atoms still, and so can give a smaller imaginary one. Positions are those of the molecule and the atoms that hold it, with the vacuum along +z."}, "known_errors": ["This method's transition states missed our check against measurements: r²SCAN+rVV10 put 18 of 19, mostly of small molecules on silicon and metals, lower against the gas than experiments do, and was off by 0.38 eV on average (76% of their mean size, or 3.7 decades in a rate at 250 °C), and rev-vdW-DF2 by 0.30 eV (59%). A second check judged r²SCAN+rVV10's mean errors by pass marks that we fixed beforehand. Its measurements are mostly of small molecules, and its desorptions mostly of weakly bound ones, near 200 K. The 55 free-energy barriers to desorption from metals were 22% off, mostly too high, which passes, but is no better than guessing one value for all (rev-vdW-DF2 was 30% off, mostly too low, and misses). Without Au and Ag r²SCAN+rVV10's error is 32%, which would miss. The 31 on bare oxides and graphite were 18% off, which passes (rev-vdW-DF2 was 29% off, and misses). The 20 prefactors of desorption were 1.5 decades off, mostly too high, which only just passes, but is no better than guessing one value for all. The 16 free-energy barriers to a first reaction on metals were 26% off, mostly too low, which misses (rev-vdW-DF2 was 26% off, mostly too low, and misses). The 14 free-energy barriers to a layer's decomposition on metals were 51% off, mostly too high, which misses, and is no better than guessing one value for all (rev-vdW-DF2 was 50% off, and misses). The worst was four times too high, in a perfect layer that left its fragments no free site, and 3 more layers gave no value. The 10 chances that a precursor reacts at a collision were 4.2 decades off, too high in 8, which misses, and is no better than guessing one value for all (rev-vdW-DF2 was 4.0 decades off, too high in 8, and misses). About half of those references are our estimates from the dose that saturates a face, whereas the calculation is for its best site. The 12 chances that H₂ or CH₄ reacts at a collision with a metal were 1.6 decades off, too high in 12, which passes (rev-vdW-DF2 was 1.0 decades off, too high in 10, and passes). The 43 full layers' densities were 27% off, which misses. On metals the outcome was right for 42 of 43 molecules that react on heating, and 18 of 27 that leave whole, which misses. Another 5 of its slowest cases hadn't ended. No rate was checked for a precursor of Mo, Ru or Hf, on a native oxide, or for any precursor on a layer.", "In r²SCAN+rVV10, 39 bound states moved by 0.02 eV on average (1% of the binding), and by 0.2 eV at most. The tops of 34 fastest reactions moved by 0.11 eV (11% of the barrier): four were lower by 0.1 to 0.5 eV, and three were higher, the worst by 0.8 and 1.2 eV. Once a slower reaction's top fell by 0.5 eV, which made it the fastest. Both searches share their potentials and their rules for sites, so they can miss the same path.", "Outside the rates, energies are electronic ones, extrapolated to no smearing, with no zero-point, thermal or entropy terms and no spin–orbit coupling. They hold for this slab and coverage, and the slab's size wasn't varied for this case.", "The face is one ideal slab, without steps, defects or impurities other than any that its description names, and it carries one such molecule in each cell.", "These are calculated steps on ideal slabs, and no forecast of whether or where a film grows, even where the methods agree. A rule that we built on such steps called 22 of 50 published cases of selective deposition rightly (44%), where always saying “no selectivity” gets 25.", "The SiO₂ slab isn't in its lowest form. The values here count from the slab as it was prepared, unless they say otherwise."], "doubts": ["This is one patch of 1.5 nm² of one glass, whose sites differ from each other and from other patches'. It has strained small rings, and hollows about 5 Å deep."], "binding": {"value": {"quantity": "adsorption energy, which is negative where it binds. With its sign turned it's the barrier to desorption, if none lies in the way of adsorption", "eV": {"r²SCAN+rVV10": -0.94, "HSE06-D3(BJ)": -1.11, "optB88-vdW": -1.17, "rev-vdW-DF2": -0.9, "ωB97M-V": -0.98}, "agreement": "The slab's 5 methods with dispersion agree on the sign, and span 0.27 eV, or 29% of r²SCAN+rVV10's value."}, "relaxed_poses_above_the_lowest_in_r²SCAN+rVV10_eV": "0.00, 0.00, 0.01, 0.02, 0.11, 0.11, 0.12. These are the relaxations' own energies, before any search for a lower magnetic state.", "held_by": "1 hydrogen bond between its S and the face's H and 1 hydrogen bond between its H and the face's O", "shortest_distances_Å": {"its S to the face's H": 2.16, "its H to the face's O": 2.23}, "states": {"the surface alone": {"bonded_neighbours_Å": {"O92": "H93 0.96, Si71 1.62", "H101": "O100 0.96"}, "bader_charges_e": {"O92": -1.44, "H101": 0.62}, "gap_eV": {"r²SCAN+rVV10": 6.22, "HSE06-D3(BJ)": 7.34}, "band_edges_from_the_vacuum_eV": {"r²SCAN+rVV10": {"highest_filled": -8.15, "lowest_empty": -1.93}, "HSE06-D3(BJ)": {"highest_filled": -9.09, "lowest_empty": -1.75}}, "dipole_e_Å": -0.49}, "the free molecule": {"bonded_neighbours_Å": {"S102": "H109 1.34, C103 1.76", "H109": "S102 1.34"}, "bader_charges_e": {"S102": 0.1, "H109": -0.04}, "homo_lumo_gap_eV": {"r²SCAN+rVV10": 4.36, "HSE06-D3(BJ)": 5.11}}, "the bound molecule": {"bonded_neighbours_Å": {"O92": "H93 0.96, Si71 1.63", "H101": "O100 0.98", "S102": "H109 1.35, C103 1.77", "H109": "S102 1.35"}, "bader_charges_e": {"O92": -1.43, "H101": 0.62, "S102": 0.02, "H109": 0.04, "sum over the atoms from the gas": 0.08}, "gap_eV": {"r²SCAN+rVV10": 4.13, "HSE06-D3(BJ)": 4.77}, "dipole_e_Å": -0.54}}, "vibrations": {"method": "r²SCAN+rVV10, harmonic, with imaginary wavenumbers written as negative", "moving_atoms": "C6H6S", "zero_point_energy_less_the_reactants_eV": 0.04, "wavenumbers_per_cm": [3187, 3177, 3170, 3160, 3153, 2636, 1619, 1612, 1505, 1473, 1361, 1338, 1202, 1180, 1111, 1105, 1047, 1019, 1008, 983, 937, 912, 846, 752, 711, 708, 629, 478, 427, 411, 393, 283, 200, 105, 98, 67, 62, 45, 37]}, "positions_Å": "Si71 10.31 0.69 14.46; O92 11.29 0.91 15.74; H93 11.21 0.30 16.48; O100 11.05 5.37 15.88; H101 11.80 4.85 16.25; S102 13.24 3.49 17.14; C103 14.59 3.90 16.07; C104 15.11 2.97 15.16; C105 16.17 3.34 14.35; C106 16.74 4.61 14.45; C107 16.23 5.52 15.37; C108 15.15 5.17 16.17; H109 12.74 2.47 16.42; H110 14.69 1.98 15.09; H111 16.56 2.62 13.64; H112 17.57 4.88 13.81; H113 16.67 6.50 15.46; H114 14.74 5.88 16.88"}, "reactions": [{"sort": "condensation of its S–H with the face's O–H group", "equation": "OH* + PhSH → SPh* + H₂O", "reacting_bonds": {"where_the_path's_search_began": "in place of an OH bonded to one Si, with the molecule's hydrogen going straight to the OH", "bonds_to_form": ["H109–O92", "Si71–S102"], "bonds_to_break": ["S102–H109", "Si71–O92"]}, "outcome": "One saddle was found on the path.", "values": [{"quantity": "barrier, from the bound molecule to the highest saddle", "eV": {"r²SCAN+rVV10": 1.83, "HSE06-D3(BJ)": 1.87, "optB88-vdW": 1.93, "rev-vdW-DF2": 1.8, "ωB97M-V": 1.96}, "agreement": "The slab's 5 methods with dispersion span 0.16 eV, or 9% of r²SCAN+rVV10's value."}, {"quantity": "energy of the highest saddle, from the reactants apart", "eV": {"r²SCAN+rVV10": 0.89, "HSE06-D3(BJ)": 0.76, "optB88-vdW": 0.76, "rev-vdW-DF2": 0.91, "ωB97M-V": 0.98}, "agreement": "The slab's 5 methods with dispersion agree on the sign, and span 0.22 eV, or 25% of r²SCAN+rVV10's value."}, {"quantity": "reaction energy with all the products on the surface, from the reactants apart", "eV": {"r²SCAN+rVV10": -0.06, "HSE06-D3(BJ)": -0.16, "optB88-vdW": -0.17, "rev-vdW-DF2": -0.01, "ωB97M-V": -0.07}, "agreement": "The slab's 5 methods with dispersion agree on the sign, and span 0.16 eV, about a value near zero."}, {"quantity": "reaction energy with the by-product in the gas, from the reactants apart", "eV": {"r²SCAN+rVV10": 0.26, "HSE06-D3(BJ)": 0.05, "optB88-vdW": 0.11, "rev-vdW-DF2": 0.22, "ωB97M-V": 0.19}, "agreement": "The slab's 5 methods with dispersion agree on the sign, and span 0.21 eV, or 81% of r²SCAN+rVV10's value."}, {"quantity": "desorption energy of the by-product, which includes the surface's relaxation afterwards, with no barrier searched for", "eV": {"r²SCAN+rVV10": 0.32, "HSE06-D3(BJ)": 0.21, "optB88-vdW": 0.28, "rev-vdW-DF2": 0.23, "ωB97M-V": 0.27}, "agreement": "The slab's 5 methods with dispersion agree on the sign, and span 0.11 eV, or 34% of r²SCAN+rVV10's value."}], "states": [{"state": "the path's start", "is": "a minimum", "energy_eV": -0.73, "lengths_Å": {"H109–O92": 2.33, "Si71–S102": 4.34, "S102–H109": 1.34, "Si71–O92": 1.62}, "bonded_neighbours_Å": {"Si71": "O78 1.61, O65 1.61, O92 1.62, O66 1.64", "O92": "H93 0.96, Si71 1.62", "S102": "H109 1.34, C103 1.76", "H109": "S102 1.34"}, "bader_charges_e": {"Si71": 3.35, "O92": -1.44, "S102": 0.1, "H109": -0.01, "sum over the atoms from the gas": 0.04}, "gap_eV": {"r²SCAN+rVV10": 3.8, "HSE06-D3(BJ)": 4.44}, "dipole_e_Å": -0.42}, {"state": "the saddle", "is": "a saddle", "energy_eV": 0.89, "lengths_Å": {"H109–O92": 1.03, "Si71–S102": 2.59, "S102–H109": 1.93, "Si71–O92": 1.78}, "angles_deg": {"S102–H109–O92": 127, "Si71–O92–H109": 103, "H109–S102–Si71": 58, "O92–Si71–S102": 73}, "imaginary_wavenumber_per_cm": 200, "bonded_neighbours_Å": {"Si71": "O65 1.62, O66 1.64, O78 1.67, O92 1.78, S102 2.59", "O92": "H93 1.00, H109 1.03, Si71 1.78", "S102": "C103 1.77, Si71 2.59", "H109": "O92 1.03"}, "bader_charges_e": {"Si71": 3.25, "O92": -1.39, "S102": -0.49, "H109": 0.6}, "gap_eV": {"r²SCAN+rVV10": 4.01, "HSE06-D3(BJ)": 4.68}, "dipole_e_Å": -0.32}, {"state": "the path's end", "is": "a minimum", "energy_eV": -0.06, "lengths_Å": {"H109–O92": 0.96, "Si71–S102": 2.13, "S102–H109": 3.58, "Si71–O92": 3.78}, "bonded_neighbours_Å": {"Si71": "O78 1.62, O65 1.62, O66 1.65, S102 2.13", "O92": "H109 0.96, H93 0.97", "S102": "C103 1.78, Si71 2.13", "H109": "O92 0.96"}, "bader_charges_e": {"Si71": 3.23, "O92": -1.19, "S102": -0.68, "H109": 0.57}, "gap_eV": {"r²SCAN+rVV10": 4.43, "HSE06-D3(BJ)": 5.22}, "dipole_e_Å": -0.24}, {"state": "the surface after the step", "is": "a minimum", "lengths_Å": {"Si71–S102": 2.12}, "bonded_neighbours_Å": {"Si71": "O78 1.61, O65 1.62, O66 1.65, S102 2.12", "S102": "C103 1.78, Si71 2.12"}, "bader_charges_e": {"Si71": 3.23, "S102": -0.69}, "gap_eV": {"r²SCAN+rVV10": 4.59, "HSE06-D3(BJ)": 5.44}, "band_edges_from_the_vacuum_eV": {"r²SCAN+rVV10": {"highest_filled": -6.65, "lowest_empty": -2.06}, "HSE06-D3(BJ)": {"highest_filled": -7.15, "lowest_empty": -1.72}}, "dipole_e_Å": -0.4}, {"state": "the leaving gas", "is": "a molecule of H₂O", "lengths_Å": {"H109–O92": 0.96}, "bonded_neighbours_Å": {"O92": "H109 0.96, H93 0.96", "H109": "O92 0.96"}, "bader_charges_e": {"O92": -1.13, "H109": 0.57}, "homo_lumo_gap_eV": {"r²SCAN+rVV10": 7.22, "HSE06-D3(BJ)": 7.97}}], "vibrations_at_its_top": {"method": "r²SCAN+rVV10, harmonic, with imaginary wavenumbers written as negative", "moving_atoms": "C6H8O3SSi", "zero_point_energy_less_the_reactants_eV": 0.06, "wavenumbers_per_cm": [3255, 3213, 3185, 3159, 3154, 3133, 3129, 2579, 1610, 1598, 1503, 1462, 1356, 1323, 1309, 1205, 1182, 1140, 1105, 1097, 1047, 1019, 1011, 988, 984, 962, 921, 864, 851, 789, 763, 758, 718, 704, 700, 658, 629, 624, 559, 495, 458, 430, 422, 373, 342, 296, 270, 240, 213, 181, 123, 116, 109, 83, 63, 38, -200]}, "positions_Å": {"the saddle": "O65 10.74 1.85 13.46; O66 10.69 -0.90 13.98; Si71 10.39 0.63 14.48; O78 8.73 0.66 14.38; O92 10.20 1.00 16.22; H93 9.48 1.66 16.45; S102 12.75 0.57 15.55; C103 13.56 2.13 15.78; C104 14.80 2.36 15.17; C105 15.49 3.54 15.38; C106 14.98 4.52 16.21; C107 13.78 4.30 16.86; C108 13.07 3.12 16.65; H109 11.18 1.04 16.55; H110 15.23 1.59 14.55; H111 16.45 3.69 14.88; H112 15.53 5.44 16.38; H113 13.39 5.03 17.57; H114 12.15 2.94 17.20", "the surface after the step": "O65 10.78 1.82 13.41; O66 10.50 -0.85 13.81; Si71 10.36 0.67 14.45; O78 8.83 1.00 14.85; S102 11.71 0.48 16.08; C103 12.37 2.10 16.44; C104 13.31 2.68 15.60; C105 13.97 3.84 15.99; C106 13.70 4.42 17.23; C107 12.75 3.83 18.07; C108 12.08 2.68 17.68; H110 13.55 2.21 14.65; H111 14.71 4.28 15.34; H112 14.23 5.31 17.54; H113 12.52 4.28 19.03; H114 11.35 2.22 18.33"}}, {"sort": "scission of its S–H bond", "equation": "PhSH → SPh* + H*, by S–H scission, opening one of the face's Si–O bonds", "reacting_bonds": {"where_the_path's_search_began": "with the molecule's H brought to an O atom bonded to two Si, and its S to a Si atom bonded to four O, across the bond between those", "bonds_to_form": ["H109–O56", "S102–Si62"], "bonds_to_break": ["S102–H109", "O56–Si62"]}, "outcome": "One saddle was found on the path.", "values": [{"quantity": "barrier, from the bound molecule to the highest saddle", "eV": {"r²SCAN+rVV10": 1.52, "HSE06-D3(BJ)": 1.57, "optB88-vdW": 1.64, "rev-vdW-DF2": 1.49, "ωB97M-V": 1.68}, "agreement": "The slab's 5 methods with dispersion span 0.19 eV, or 12% of r²SCAN+rVV10's value."}, {"quantity": "energy of the highest saddle, from the reactants apart", "eV": {"r²SCAN+rVV10": 0.58, "HSE06-D3(BJ)": 0.46, "optB88-vdW": 0.47, "rev-vdW-DF2": 0.6, "ωB97M-V": 0.69}, "agreement": "The slab's 5 methods with dispersion agree on the sign, and span 0.23 eV, or 40% of r²SCAN+rVV10's value."}, {"quantity": "reaction energy with all the products on the surface, from the reactants apart", "eV": {"r²SCAN+rVV10": 0.1, "HSE06-D3(BJ)": -0.07, "optB88-vdW": 0.06, "rev-vdW-DF2": 0.23, "ωB97M-V": 0.01}, "agreement": "The slab's 5 methods with dispersion disagree on the sign, and span 0.30 eV, about a value near zero."}], "states": [{"state": "the saddle", "is": "a saddle", "energy_eV": 0.58, "lengths_Å": {"H109–O56": 1.29, "S102–Si62": 2.37, "S102–H109": 1.56, "O56–Si62": 1.87}, "angles_deg": {"S102–H109–O56": 134, "Si62–O56–H109": 86, "H109–S102–Si62": 64, "O56–Si62–S102": 75}, "imaginary_wavenumber_per_cm": 937, "bonded_neighbours_Å": {"O56": "Si41 1.63, Si62 1.87", "Si62": "O68 1.64, O49 1.65, O89 1.67, O56 1.87, S102 2.37", "S102": "H109 1.56, C103 1.78, Si62 2.37", "H109": "S102 1.56"}, "bader_charges_e": {"O56": -1.56, "Si62": 3.24, "S102": -0.42, "H109": 0.43, "sum over the atoms from the gas": 0.05}, "gap_eV": {"r²SCAN+rVV10": 4.73, "HSE06-D3(BJ)": 5.5}, "dipole_e_Å": -0.06}, {"state": "the path's end", "is": "a minimum", "energy_eV": 0.1, "lengths_Å": {"H109–O56": 0.97, "S102–Si62": 2.18, "S102–H109": 2.45, "O56–Si62": 2.42}, "bonded_neighbours_Å": {"O56": "H109 0.97, Si41 1.62", "Si62": "O49 1.63, O68 1.63, O89 1.64, S102 2.18", "S102": "C103 1.79, Si62 2.18", "H109": "O56 0.97"}, "bader_charges_e": {"O56": -1.46, "Si62": 3.21, "S102": -0.66, "H109": 0.62, "sum over the atoms from the gas": -0.03}, "gap_eV": {"r²SCAN+rVV10": 4.56, "HSE06-D3(BJ)": 5.41}, "dipole_e_Å": -0.15}]}], "rates": {"about": "Rates are by transition-state theory, from each named method's energies on r²SCAN+rVV10's structures, with a value for each temperature. The spread is the range of the methods' logarithms. rev-vdW-DF2 and optB88-vdW are close kin, so their agreement shows little. Gases are ideal, with their translation, rigid rotation, symmetry number and spin. Calculated vibrations are r²SCAN+rVV10's harmonic ones, of the whole molecule and of the surface's light atoms that it engages. A small imaginary one counts as real, and any under 50 cm⁻¹ is raised to that. Estimated vibrations come from a rule of ours, which turns a gas's rigid motions into soft vibrations and is fitted to calculated ones, so their prefactors are only typical ones. On 919 calculated states, most of them outside that fit, it misses the free energy's thermal part by 12% on average (about 13-fold in a rate at 280 °C), and by far more with bulky ligands, so it's shifted to match a like calculated state where there is one. Every site is taken to cover 0.2 nm², to match the calculated one, to ignore its neighbours and to trap each molecule that strikes it while it's empty. Desorption follows from that by detailed balance. “At once” marks a constant over kT/h, about 10¹³ s⁻¹, where this theory fails and no spread is given. A reaction's rate is how fast an unreacted site is converted for good, if that were its only reaction. A product can fall back until its by-product leaves, or until a further step uses it up, which is assumed to take a second. Only the time that a site spends unreacted is counted, so a rate can exceed that step's. The rate includes the wait for a molecule, so it can't exceed the collisions, and methods that all reach that limit may still differ on the barrier. Tunnelling, other conformers and a weakly bound molecule's free gliding are left out, so the spread isn't the whole error. These are single steps on an ideal face, and not rates of growth.", "celsius": [150, 250, 350, 450], "gas_pressure_Pa": 10, "log10_collisions_with_a_site_per_second": [4.4, 4.3, 4.3, 4.3], "the_whole_molecule": {"vibrations": "calculated", "entropy_of_adsorption_J_per_mol_K_at_250_C_and_1_bar": -178, "desorption": {"log10_prefactor_per_second_at_250_C": 17.4, "arrhenius_activation_energy_eV_at_250_C": {"r²SCAN+rVV10": 0.83, "rev-vdW-DF2": 0.78, "optB88-vdW": 1.05, "HSE06-D3(BJ)": 0.99, "ωB97M-V": 0.87}, "log10_rate_constant_per_second": {"r²SCAN+rVV10": [7.6, 9.5, 10.7, 11.6], "rev-vdW-DF2": [8.1, 9.9, 11.1, 11.9], "optB88-vdW": [4.9, 7.3, 8.9, 10.1], "HSE06-D3(BJ)": [5.6, 7.9, 9.4, 10.5], "ωB97M-V": [7.1, 9.1, 10.4, 11.3], "spread": [3.2, 2.6, 2.2, 1.8]}}, "log10_share_of_sites_taken_if_it_did_not_react": {"r²SCAN+rVV10": [-3.2, -5.1, -6.4, -7.4], "rev-vdW-DF2": [-3.7, -5.6, -6.8, -7.7], "optB88-vdW": [-0.6, -3.0, -4.6, -5.8], "HSE06-D3(BJ)": [-1.2, -3.5, -5.1, -6.2], "ωB97M-V": [-2.7, -4.7, -6.1, -7.1], "spread": [3.1, 2.6, 2.2, 1.9]}}, "reactions": [{"equation": "OH* + PhSH → SPh* + H₂O", "vibrations": "calculated", "over_its_transition_state_from_the_bound_molecule": {"log10_prefactor_per_second_at_250_C": 11.1, "arrhenius_activation_energy_eV_at_250_C": {"r²SCAN+rVV10": 1.8, "rev-vdW-DF2": 1.78, "optB88-vdW": 1.9, "HSE06-D3(BJ)": 1.85, "ωB97M-V": 1.94}, "log10_rate_constant_per_second": {"r²SCAN+rVV10": [-10.4, -6.3, -3.5, -1.5], "rev-vdW-DF2": [-10.1, -6.0, -3.3, -1.3], "optB88-vdW": [-11.6, -7.2, -4.3, -2.2], "HSE06-D3(BJ)": [-10.9, -6.7, -3.9, -1.8], "ωB97M-V": [-12.0, -7.6, -4.6, -2.4], "spread": [1.9, 1.6, 1.3, 1.1]}}, "log10_reverse_rate_constant_per_second": {"r²SCAN+rVV10": [-0.2, 1.8, 3.1, 4.1], "rev-vdW-DF2": [0.2, 2.1, 3.4, 4.3], "optB88-vdW": [0.0, 1.9, 3.2, 4.2], "HSE06-D3(BJ)": [0.0, 2.0, 3.3, 4.2], "ωB97M-V": [-1.4, 0.8, 2.3, 3.3], "spread": [1.6, 1.3, 1.1, 1.0]}, "desorption_of_its_by_product": {"log10_prefactor_per_second_at_250_C": 14.5, "arrhenius_activation_energy_eV_at_250_C": {"r²SCAN+rVV10": 0.21, "optB88-vdW": 0.17, "ωB97M-V": 0.16}, "log10_rate_constant_per_second": {"r²SCAN+rVV10": [11.9, 12.4, 12.7, 12.9], "rev-vdW-DF2": ["at once", "at once", "at once", "at once"], "optB88-vdW": [12.4, 12.8, 13.1, "at once"], "HSE06-D3(BJ)": ["at once", "at once", "at once", "at once"], "ωB97M-V": [12.5, 12.9, "at once", "at once"]}}, "log10_chance_that_a_colliding_molecule_reacts_before_it_leaves": {"r²SCAN+rVV10": [-18.0, -15.8, -14.3, -13.1], "rev-vdW-DF2": [-18.2, -16.0, -14.4, -13.3], "optB88-vdW": [-16.5, -14.6, -13.2, -12.2], "HSE06-D3(BJ)": [-16.5, -14.6, -13.3, -12.3], "ωB97M-V": [-19.1, -16.7, -15.0, -13.8], "spread": [2.6, 2.1, 1.8, 1.6]}, "log10_rate_per_site_per_second_if_it_were_the_only_reaction": {"r²SCAN+rVV10": [-13.6, -11.4, -10.0, -8.9], "rev-vdW-DF2": [-13.8, -11.6, -10.1, -9.0], "optB88-vdW": [-12.2, -10.2, -8.9, -8.0], "HSE06-D3(BJ)": [-12.2, -10.2, -9.0, -8.0], "ωB97M-V": [-14.7, -12.3, -10.7, -9.5], "spread": [2.5, 2.1, 1.8, 1.5]}}, {"equation": "PhSH → SPh* + H*, by S–H scission, opening one of the face's Si–O bonds", "note": "By r²SCAN+rVV10 at 150 °C its product mostly falls back, so its rate rests on the assumed further step, and would be higher if that is quicker.", "vibrations": "calculated and estimated", "over_its_transition_state_from_the_bound_molecule": {"log10_prefactor_per_second_at_250_C": 11.1, "log10_rate_constant_per_second": {"r²SCAN+rVV10": [-6.1, -2.8, -0.6, 1.0], "rev-vdW-DF2": [-5.8, -2.6, -0.4, 1.2], "optB88-vdW": [-7.5, -3.9, -1.5, 0.2], "HSE06-D3(BJ)": [-6.6, -3.3, -1.0, 0.7], "ωB97M-V": [-8.0, -4.3, -1.9, -0.1], "spread": [2.2, 1.7, 1.5, 1.3]}}, "log10_rate_per_site_per_second_if_it_were_the_only_reaction": {"r²SCAN+rVV10": [-16.8, -16.5, -16.3, -16.2], "rev-vdW-DF2": [-18.3, -17.7, -17.3, -17.1], "optB88-vdW": [-16.5, -16.2, -16.0, -15.9], "HSE06-D3(BJ)": [-14.8, -14.9, -14.9, -15.0], "ωB97M-V": [-15.7, -15.6, -15.6, -15.5], "spread": [3.5, 2.8, 2.4, 2.1]}}]}, "run_times": ["placing of the adsorbate's starts, by geometry alone: 3 s on 4 vCPUs (Intel Xeon).", "relaxations with a learned potential, and not DFT, 2 runs (114 atoms): 2 to 52 s each on one shared H100.", "anneals by molecular dynamics, and relaxations with a learned potential, and not DFT, 3 runs (111 to 114 atoms): 30 to 41 s each on one shared H100.", "search for poses with the learned potential PET-MAD-S 1.6.0 and D3 (114 atoms): 1,421 s on 16 vCPUs (Intel Xeon).", "r²SCAN+rVV10 relaxation, with the learned potential PET-MAD choosing the steps, 13 runs (101 to 114 atoms): 36 to 161 s each on 16 vCPUs (AMD EPYC, Intel Xeon).", "r²SCAN+rVV10 single point, with a search for lower electronic states, 13 runs (101 to 114 atoms): 43 to 175 s each on 16 vCPUs (AMD EPYC, Intel Xeon).", "r²SCAN+rVV10 relaxation of a molecule in the DFT code, with the learned potential PET-MAD choosing the steps, 2 runs (3 to 13 atoms): 24 to 28 s each on 8 vCPUs (AMD EPYC, Intel Xeon).", "r²SCAN+rVV10 single point of a molecule in the DFT code, with a search for lower electronic states, 2 runs (3 to 13 atoms): 26 to 46 s each on 8 vCPUs (AMD EPYC, Intel Xeon).", "search for the step's paths with the learned potential PET-MAD and D3(BJ), 2 runs (114 atoms): 4,680 to 5,814 s each on 16 vCPUs (AMD EPYC).", "first guesses at the step's saddles with the learned potential PET-MAD and D3(BJ), 2 runs (114 atoms): 358 to 508 s each on 16 vCPUs (AMD EPYC, Intel Xeon).", "searches for saddles and their ends with a learned potential, and not DFT, 6 runs (114 atoms): 21 to 219 s each on one shared H100.", "turning groups about their bonds, with no energies, 2 runs: 2 to 3 s each on 4 vCPUs (AMD EPYC).", "checks of the proposed structures with the learned potential PET-MAD and D3(BJ), 2 runs (114 atoms): 169 to 361 s each on 8 vCPUs (AMD EPYC).", "r²SCAN+rVV10 search for saddles and their ends in the DFT code, with the learned potential PET-MAD choosing the steps, 2 runs (114 atoms): 1,364 to 2,437 s each on 16 vCPUs (AMD EPYC, Intel Xeon).", "rev-vdW-DF2 single point of a molecule in the DFT code, with a search for lower electronic states, 2 runs (3 to 13 atoms): 20 to 41 s each on 8 vCPUs (AMD EPYC).", "optB88-vdW single point of a molecule in the DFT code, with a search for lower electronic states, 2 runs (3 to 13 atoms): 18 to 34 s each on 8 vCPUs (AMD EPYC).", "HSE06-D3(BJ) single point of a molecule in the DFT code, with a search for lower electronic states, 2 runs (3 to 13 atoms): 22 to 47 s each on 8 vCPUs (AMD EPYC).", "ωB97M-V single point of a molecule in the DFT code, with a search for lower electronic states, 2 runs (3 to 13 atoms): 56 to 115 s each on 8 vCPUs (AMD EPYC).", "rev-vdW-DF2 single point, with a search for lower electronic states, 2 runs (101 to 114 atoms): 30 to 62 s each on 16 vCPUs (AMD EPYC).", "optB88-vdW single point, with a search for lower electronic states, 2 runs (101 to 114 atoms): 28 to 59 s each on 16 vCPUs (AMD EPYC).", "HSE06-D3(BJ) single point, with a search for lower electronic states, 2 runs (101 to 114 atoms): 16 to 19 s each on one H200.", "ωB97M-V single point, with a search for lower electronic states, 2 runs (101 to 114 atoms): 27 to 32 s each on one H200.", "rev-vdW-DF2 single points on 3 structures in the DFT code, with a search for lower electronic states (114 atoms): 164 s on 16 vCPUs (AMD EPYC).", "optB88-vdW single points on 3 structures in the DFT code, with a search for lower electronic states (114 atoms): 168 s on 16 vCPUs (AMD EPYC).", "HSE06-D3(BJ) single points on 3 structures in the DFT code, with a search for lower electronic states (114 atoms): 45 s on one H200.", "ωB97M-V single points on 3 structures in the DFT code, with a search for lower electronic states (114 atoms): 73 s on one H200.", "rev-vdW-DF2 single points on 4 structures in the DFT code, with a search for lower electronic states (114 atoms): 248 s on 16 vCPUs (AMD EPYC).", "optB88-vdW single points on 4 structures in the DFT code, with a search for lower electronic states (114 atoms): 189 s on 16 vCPUs (AMD EPYC).", "HSE06-D3(BJ) single points on 4 structures in the DFT code, with a search for lower electronic states (114 atoms): 72 s on one H200.", "ωB97M-V single points on 4 structures in the DFT code, with a search for lower electronic states (114 atoms): 128 s on one H200.", "r²SCAN+rVV10 force constants by finite differences in the DFT code, 9 runs (101 to 114 atoms): 146 to 1,341 s each on 16 vCPUs (AMD EPYC, Intel Xeon).", "r²SCAN+rVV10 force constants by finite differences in the DFT code, 2 runs (3 to 13 atoms): 75 to 500 s each on 8 vCPUs (AMD EPYC)."]}